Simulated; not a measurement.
{"material": "amorphous SiO₂/largely crystalline HfO₂ with an oxide layer of 75% Ga and 25% La", "family": "dipole layers between amorphous silica and largely crystalline hafnia", "design": {"dopant": "Ga", "codopant": "La", "share": 25}, "added_cations_1e14_per_cm2": {"Ga": 5.44, "La": 1.81}, "method": "Learned potentials made this structure. NEP89 quenched the two films, and PET-MAD relaxed them, and then, with every mass set to 25 u, melted the middle of the stack at 5000 K, held it at 3200 K for 4.5 ps, cooled it to 1400 K in 9 ps and then to 100 K, and relaxed it. r²SCAN at 500 eV (PAW, Γ point, dipole correction) then relaxed it for up to 12 steps, towards 0.12 eV/Å. Atoms tagged 0 stayed where the potentials put them, and those tagged 2 moved as one body. The undoped stacks' and crystalline oxides' values were calculated beforehand in the DFT code, with the same PAW files. A threshold shift is the vacuum step of a blank, which is the same stack with a layer of HfO₂, less this stack's.", "check_against_measurements": "This method missed its check: for six elements, differences between mean shifts were 0.32 V off, where 0.25 was allowed and predicting no change gives 0.44. That supports a large change's direction, and not its size. The other quantities are unchecked. No measured shift was compared for Ga.", "limits": "There is no silicon channel, gate metal or fixed charge, and the layer was put at the interface by hand. The potentials have no explicit long-range electrostatics. PET-MAD's energies favour large dipoles more than r²SCAN's do, so it probably exaggerates differences between layers. The slab's free faces can set its gap. The melt's height is fixed by an assumed volume for each oxide, which the added thickness mostly repeats.", "note": "This is one small glass. Its step scatters from glass to glass by 0.6 to 1.2 V, depending on the layer, so only the mean of many is a prediction. A state's shares are as the DFT code divides it among the atoms, and another division would give other shares.", "zero_of_the_shifts": "The blank only adds HfO₂ to HfO₂, which should shift nothing, yet its vacuum step lies 0.26 ± 0.05 V from that of the stack with no layer, for an unknown cause. So the zero of these shifts is unsure by about that much, and those from the blank were mostly more negative than the measured ones. This layer's mean shift is negative from the blank and positive from the stack with no layer, so the calculation doesn't show which way it moves a threshold.", "threshold_shift_of_all_cells_V": {"mean": -0.151, "standard_error": 0.07, "cells": 128, "mean_from_the_stack_with_no_layer": 0.114}, "r2SCAN": {"vacuum_step_hafnia_less_silica_eV": -1.323, "slab_gap_eV": 4.11, "highest_filled_state_shares": {"Si": 0.01, "O": 0.94, "Hf": 0.0, "Ga": 0.02, "La": 0.02}, "lowest_empty_state_shares": {"Si": 0.03, "O": 0.58, "Hf": 0.08, "Ga": 0.29, "La": 0.03}, "threshold_shift_V": -0.082, "largest_force_left_eV_per_angstrom": 0.074, "dopants": {"Ga": {"effective_coordination_number": 3.86, "oxygen_bond_angstrom": 1.858, "share_of_its_oxygens_on_Si": 0.25, "share_of_its_oxygens_on_Hf": 0.6}, "La": {"effective_coordination_number": 3.98, "oxygen_bond_angstrom": 2.346, "share_of_its_oxygens_on_Si": 0.4, "share_of_its_oxygens_on_Hf": 0.4}}, "Si_O_Si_bridges": 45, "oxygens_on_one_Si": 6, "O_O_bonds": 0}, "structure_from_the_learned_potentials": {"cell_angstrom": [10.5, 10.5, 29.0], "elements": "Si O Si O O Si Si O Si O O O O Si O Si O O O O Si O Si O O Si Si Si O O O O Si O O Si O O O Si O O O Si O Si O O O O O O O Si Si O O O O O O O Si Si Si O Si O O Si O O O Hf O O O Hf Hf O Hf O O O O O O O O O O Hf O O O Hf O O O Hf O O O O O Hf O O O Hf O Hf O Hf Hf O Hf O O O O O Hf Hf O Hf Hf O O O Hf O Hf Hf O O Hf O O O Hf O Hf Hf O Ga O Ga La O O O Ga O O O O Ga La O Ga O O Ga", "tags": "00001100011011111111101000011110101011010100110101001100111000000000110012211121221212212221111111212211222122122122121112221111221221122122211111111111111111111111", "positions_angstrom": [[4.75, 7.036, 8.762], [2.42, 5.132, 6.016], [0.911, 1.338, 6.281], [9.968, 1.146, 5.512], [8.505, 0.614, 12.161], [7.236, 5.546, 9.378], [4.015, 5.354, 6.394], [6.361, 6.863, 8.972], [9.177, 10.267, 5.945], [9.969, 7.835, 9.69], [5.656, 0.538, 11.895], [8.077, 5.046, 8.115], [3.156, 6.131, 12.66], [4.354, 1.214, 11.104], [6.268, 4.378, 9.961], [9.121, 7.313, 10.964], [5.973, 4.999, 12.482], [10.233, 6.93, 12.115], [4.525, 0.884, 9.522], [1.808, 8.978, 9.765], [1.362, 4.68, 9.479], [4.184, 5.686, 8.003], [2.05, 9.663, 11.253], [8.884, 2.545, 8.227], [4.571, 6.675, 5.606], [6.017, 2.934, 6.369], [1.333, 4.062, 6.61], [7.109, 1.141, 11.453], [0.586, 10.064, 11.91], [8.224, 5.889, 13.596], [2.897, 0.58, 11.388], [9.097, 10.41, 7.585], [0.408, 3.738, 11.461], [2.568, 8.235, 5.625], [4.575, 2.825, 11.343], [8.727, 3.839, 7.254], [7.912, 8.085, 11.685], [7.105, 1.102, 9.83], [7.56, 3.459, 6.164], [9.822, 5.957, 13.341], [10.188, 4.301, 6.617], [7.119, 2.734, 11.894], [1.618, 2.688, 5.775], [0.97, 7.788, 8.978], [1.528, 6.275, 9.193], [10.036, 0.728, 11.517], [4.386, 8.223, 7.702], [1.942, 4.118, 10.934], [6.209, 0.022, 7.621], [9.802, 0.624, 9.947], [0.701, 8.116, 7.443], [10.209, 9.089, 5.425], [10.326, 4.25, 9.991], [3.915, 7.33, 11.9], [6.171, 10.5, 5.991], [0.667, 1.459, 7.881], [8.276, 5.932, 10.562], [5.94, 2.662, 14.837], [4.117, 7.178, 10.251], [5.818, 1.536, 5.53], [7.659, 10.104, 5.415], [1.819, 3.884, 8.132], [4.148, 8.184, 6.079], [5.887, 1.155, 8.731], [1.2, 8.951, 6.139], [4.926, 4.071, 5.977], [9.696, 1.158, 8.471], [5.078, 9.391, 5.49], [10.318, 4.456, 12.8], [5.896, 3.805, 11.44], [1.77, 10.483, 6.151], [5.759, 2.565, 7.94], [4.192, 7.749, 19.695], [4.297, 2.459, 23.16], [0.297, 9.462, 21.572], [6.66, 4.19, 19.92], [6.61, 9.332, 18.007], [5.242, 9.499, 19.467], [6.963, 7.708, 22.058], [1.431, 0.676, 19.908], [4.3, 5.957, 23.159], [3.154, 0.709, 23.582], [8.859, 2.398, 18.122], [5.596, 7.707, 23.53], [3.805, 4.331, 16.142], [0.299, 5.961, 21.572], [5.548, 9.461, 21.574], [6.327, 2.919, 17.701], [0.344, 4.208, 23.527], [8.073, 2.458, 21.769], [8.076, 5.959, 21.767], [2.684, 4.273, 17.96], [6.687, 7.685, 19.976], [3.809, 9.517, 17.953], [9.387, 4.31, 19.586], [5.248, 5.957, 19.454], [6.666, 6.022, 17.987], [9.411, 0.62, 19.696], [8.404, 4.209, 23.58], [0.092, 5.967, 19.452], [5.545, 2.46, 21.573], [3.155, 7.71, 23.581], [4.108, 4.176, 19.51], [1.454, 7.676, 19.832], [0.294, 2.458, 21.569], [9.549, 2.458, 23.157], [3.153, 4.209, 23.585], [9.241, 6.162, 17.769], [5.595, 4.208, 23.529], [9.552, 9.458, 23.16], [1.231, 4.054, 15.969], [9.548, 5.958, 23.157], [0.347, 0.71, 23.529], [7.924, 4.275, 18.122], [1.712, 4.209, 22.056], [2.825, 9.46, 21.77], [2.658, 0.69, 18.26], [5.548, 5.958, 21.572], [2.104, 0.715, 16.08], [1.252, 5.906, 17.714], [1.426, 4.242, 19.819], [8.406, 0.711, 23.584], [4.299, 9.459, 23.159], [6.962, 0.709, 22.059], [8.712, 4.293, 16.191], [0.0, 9.426, 19.475], [7.908, 7.713, 18.379], [1.29, 9.468, 17.894], [2.822, 2.46, 21.771], [2.826, 5.958, 21.77], [5.27, 2.508, 19.45], [5.595, 0.71, 23.531], [1.712, 0.708, 22.055], [2.733, 7.77, 18.173], [9.114, 9.367, 17.897], [8.074, 9.459, 21.776], [1.714, 7.709, 22.056], [4.143, 0.776, 19.716], [8.405, 7.706, 23.584], [0.346, 7.71, 23.528], [6.961, 4.209, 22.056], [9.387, 7.683, 19.795], [7.943, 0.544, 18.139], [10.396, 2.455, 19.489], [10.068, 1.79, 14.929], [10.285, 5.311, 16.324], [7.841, 0.68, 16.102], [1.475, 9.437, 15.924], [2.706, 5.916, 14.78], [3.838, 2.323, 17.722], [10.387, 9.271, 15.104], [2.513, 7.934, 16.04], [6.865, 6.701, 12.492], [0.149, 2.187, 11.831], [3.756, 6.053, 17.975], [5.317, 7.65, 12.641], [1.201, 2.357, 17.923], [0.975, 2.227, 15.987], [7.963, 3.141, 14.34], [6.666, 0.809, 19.778], [5.03, 3.001, 16.301], [2.892, 8.614, 12.118], [0.155, 6.212, 14.718], [9.351, 0.148, 15.374]]}, "structure_after_r2SCAN": {"cell_angstrom": [10.5, 10.5, 29.0], "elements": "Si O Si O O Si Si O Si O O O O Si O Si O O O O Si O Si O O Si Si Si O O O O Si O O Si O O O Si O O O Si O Si O O O O O O O Si Si O O O O O O O Si Si Si O Si O O Si O O O Hf O O O Hf Hf O Hf O O O O O O O O O O Hf O O O Hf O O O Hf O O O O O Hf O O O Hf O Hf O Hf Hf O Hf O O O O O Hf Hf O Hf Hf O O O Hf O Hf Hf O O Hf O O O Hf O Hf Hf O Ga O Ga La O O O Ga O O O O Ga La O Ga O O Ga", "tags": "00001100011011111111101000011110101011010100110101001100111000000000110012211121221212212221111111212211222122122122121112221111221221122122211111111111111111111111", "positions_angstrom": [[4.75, 7.036, 8.762], [2.42, 5.132, 6.016], [0.911, 1.338, 6.281], [9.968, 1.146, 5.512], [8.525, 0.615, 12.159], [7.233, 5.547, 9.374], [4.015, 5.354, 6.394], [6.361, 6.863, 8.972], [9.177, 10.267, 5.945], [9.947, 7.851, 9.622], [5.679, 0.546, 11.896], [8.077, 5.046, 8.115], [3.189, 6.106, 12.552], [4.373, 1.229, 11.123], [6.252, 4.394, 9.96], [9.111, 7.35, 10.904], [6.086, 4.997, 12.488], [10.268, 6.984, 12.012], [4.529, 0.908, 9.536], [1.803, 8.976, 9.776], [1.365, 4.688, 9.47], [4.184, 5.686, 8.003], [2.066, 9.67, 11.256], [8.884, 2.545, 8.227], [4.571, 6.675, 5.606], [6.017, 2.934, 6.369], [1.333, 4.062, 6.61], [7.132, 1.132, 11.438], [0.612, 10.094, 11.909], [8.288, 5.993, 13.554], [2.922, 0.579, 11.403], [9.097, 10.41, 7.585], [0.415, 3.763, 11.443], [2.568, 8.235, 5.625], [4.599, 2.838, 11.379], [8.727, 3.839, 7.254], [7.925, 8.137, 11.641], [7.114, 1.079, 9.816], [7.56, 3.459, 6.164], [9.878, 6.048, 13.265], [10.188, 4.301, 6.617], [7.158, 2.733, 11.835], [1.618, 2.688, 5.775], [0.97, 7.788, 8.978], [1.536, 6.281, 9.192], [10.052, 0.745, 11.514], [4.386, 8.223, 7.702], [1.952, 4.103, 10.909], [6.209, 0.022, 7.621], [9.814, 0.633, 9.948], [0.701, 8.116, 7.443], [10.209, 9.089, 5.425], [10.324, 4.283, 9.981], [3.933, 7.344, 11.862], [6.171, 10.5, 5.991], [0.667, 1.459, 7.881], [8.269, 5.955, 10.551], [5.937, 2.789, 14.669], [4.114, 7.221, 10.227], [5.818, 1.536, 5.53], [7.659, 10.104, 5.415], [1.819, 3.884, 8.132], [4.148, 8.184, 6.079], [5.887, 1.155, 8.731], [1.2, 8.951, 6.139], [4.926, 4.071, 5.977], [9.696, 1.158, 8.471], [5.078, 9.391, 5.49], [10.339, 4.52, 12.766], [5.927, 3.811, 11.444], [1.77, 10.483, 6.151], [5.759, 2.565, 7.94], [4.215, 7.953, 19.528], [4.31, 2.662, 22.987], [0.31, 9.666, 21.399], [6.685, 4.385, 19.748], [6.642, 9.539, 17.843], [5.267, 9.706, 19.296], [6.976, 7.912, 21.885], [1.44, 0.874, 19.739], [4.313, 6.161, 22.986], [3.167, 0.913, 23.409], [8.893, 2.59, 17.967], [5.609, 7.911, 23.357], [3.875, 4.512, 16.015], [0.312, 6.164, 21.399], [5.561, 9.665, 21.401], [6.37, 3.093, 17.528], [0.358, 4.412, 23.354], [8.086, 2.662, 21.596], [8.089, 6.163, 21.594], [2.723, 4.465, 17.811], [6.705, 7.886, 19.799], [3.845, 9.723, 17.789], [9.415, 4.51, 19.422], [5.275, 6.16, 19.277], [6.695, 6.215, 17.82], [9.421, 0.804, 19.522], [8.417, 4.413, 23.407], [0.113, 6.169, 19.294], [5.558, 2.664, 21.4], [3.169, 7.913, 23.408], [4.141, 4.37, 19.337], [1.472, 7.875, 19.661], [0.307, 2.661, 21.396], [9.562, 2.661, 22.984], [3.166, 4.413, 23.412], [9.272, 6.364, 17.613], [5.608, 4.412, 23.356], [9.565, 9.662, 22.987], [1.296, 4.234, 15.827], [9.562, 6.161, 22.984], [0.36, 0.914, 23.356], [7.959, 4.465, 17.97], [1.725, 4.413, 21.883], [2.839, 9.664, 21.597], [2.684, 0.882, 18.103], [5.561, 6.162, 21.399], [2.152, 0.906, 15.919], [1.278, 6.086, 17.552], [1.455, 4.449, 19.654], [8.419, 0.914, 23.411], [4.312, 9.663, 22.986], [6.975, 0.913, 21.886], [8.785, 4.462, 16.059], [0.016, 9.622, 19.302], [7.934, 7.912, 18.21], [1.315, 9.667, 17.72], [2.836, 2.664, 21.598], [2.84, 6.162, 21.597], [5.3, 2.696, 19.284], [5.609, 0.914, 23.358], [1.725, 0.912, 21.882], [2.768, 7.979, 18.017], [9.15, 9.561, 17.71], [8.087, 9.663, 21.603], [1.727, 7.913, 21.883], [4.154, 0.977, 19.566], [8.418, 7.91, 23.411], [0.36, 7.914, 23.355], [6.975, 4.413, 21.883], [9.397, 7.886, 19.633], [7.973, 0.74, 17.962], [10.421, 2.64, 19.322], [10.118, 1.961, 14.784], [10.35, 5.489, 16.209], [7.894, 0.873, 15.917], [1.526, 9.638, 15.754], [2.775, 6.092, 14.697], [3.872, 2.5, 17.566], [10.452, 9.456, 14.909], [2.555, 8.137, 15.898], [6.904, 6.74, 12.461], [0.136, 2.219, 11.816], [3.781, 6.26, 17.805], [5.332, 7.645, 12.614], [1.23, 2.543, 17.762], [1.032, 2.417, 15.823], [7.981, 3.289, 14.246], [6.686, 1.013, 19.603], [5.053, 3.139, 16.139], [2.906, 8.617, 12.124], [0.221, 6.379, 14.609], [9.393, 0.314, 15.187]]}, "run_times": ["melt and quench of 2 cells with the learned potential PET-MAD, 64 runs (164 atoms): 2,254 to 5,695 s each on 4 vCPUs (AMD EPYC, Intel Xeon).", "r²SCAN relaxation, 128 runs (164 atoms): 129 to 1,368 s each on 16 vCPUs (AMD EPYC, Intel Xeon).", "HSE06 single point, 4 runs (164 atoms): 398 to 776 s each on 16 vCPUs (AMD EPYC)."]}